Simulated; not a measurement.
{"formula": "GdPd2Ge", "space_group": "Pnma", "property": "relaxed structure and formation energy", "method": {"name": "r²SCAN", "program": "dft", "known_error": "On alloys and other crystals with few anions or none in our tests, it missed measured formation enthalpies by 0.05 eV per atom and volumes by 1.5% on average. Its competing phases and elements may have used any of our builds. Put on one zero, their energies agreed within 0.13 meV per atom in nine of ten, but about one magnetic run in fifty ended in another state."}, "notes": ["A learned potential took the relaxation's first steps, and DFT finished it. No distortion of lower symmetry was looked for, except any that an order of spins or orbitals brings, so the crystal may be unstable against one.", "The hull is built from a list of measured and predicted phases of these elements, in the same method. Most of those were relaxed by a learned potential and then loosely by DFT, which in a few left the potential's cell as it was.", "In our tests the cohesive energies of 22 transition metals missed by 0.4 eV per atom on average, and a compound carries its elements' errors in proportion.", "The states at the Fermi level are averaged over about 0.1 eV.", "Our list of phases has no other structure of this formula, so none was compared.", "r²SCAN can choose the wrong magnetic order in a metal."], "caution": "Some of these results are doubtful; see the notes after them.", "values": {"formation_energy_eV_per_atom": -0.9, "energy_above_hull_meV_per_atom": 0, "cohesive_energy_eV_per_atom": 4.92, "band_gap_eV": 0.0, "states_at_fermi_level_per_eV_per_atom": 0.38, "unenhanced_sommerfeld_coefficient_mJ_per_K2_per_mol_of_atoms": 0.91, "density_g_per_cm3": 9.93, "volume_Å3_per_atom": 18.51, "magnetic_order": "ferromagnetic", "kind_of_order_is_decided_in_this_method": false, "net_moment_μB_per_formula_unit": 7.2, "dimensions_of_bonding": 3, "is_polar": false, "nearest_neighbours_Å": {"Pd–Ge": 2.52, "Gd–Ge": 3.03}, "neighbours": {"Gd": "3 Ge (1 at 3.03, 1 at 3.04 and 1 at 3.09 Å) and 8 Pd (2 at 3.03, 4 at 3.05 and 2 at 3.27 Å)", "Pd": "3 Ge (1 at 2.52, 1 at 2.54 and 1 at 2.67 Å), 4 Pd (1 at 2.79, 1 at 2.95 and 2 at 3.09 Å) and 4 Gd (1 at 3.03, 2 at 3.05 and 1 at 3.27 Å)", "Ge": "6 Pd (2 at 2.52, 2 at 2.54 and 2 at 2.67 Å) and 3 Gd (1 at 3.03, 1 at 3.04 and 1 at 3.09 Å)"}, "shortest_distances_of_other_pairs_Å": {"Ge–Ge": 3.91, "Gd–Gd": 3.92}, "lowest_mixture_of_other_formulas": [{"formula": "Gd3Pd7Ge4", "space_group": "C2/m", "share_of_atoms": 0.583, "formation_energy_eV_per_atom": -0.849, "structure_is_by_analogy": true}, {"formula": "GdPdGe", "space_group": "Pmmn", "share_of_atoms": 0.25, "formation_energy_eV_per_atom": -1.002, "structure_is_by_analogy": true}, {"formula": "GdPd3", "space_group": "Pm-3m", "share_of_atoms": 0.167, "formation_energy_eV_per_atom": -0.851, "structure_is_from": "the Materials Project"}], "energy_above_that_mixture_meV_per_atom": -12}, "structure": {"cell": {"a": 7.49, "b": 7.039, "c": 5.616}, "sites": [["Gd", "4c", 0.032, 0.25, 0.1479], ["Pd", "8d", 0.1791, 0.0517, 0.5885], ["Ge", "4c", 0.3791, 0.25, 0.8514]], "relaxed_in": "r²SCAN", "before_relaxation": {"source": "a calculated one from the Open Quantum Materials Database", "space_group": "Pnma", "cell": {"a": 7.438, "b": 7.152, "c": 5.652}, "sites": [["Gd", "4c", 0.0284, 0.25, 0.1449], ["Pd", "8d", 0.1815, 0.0519, 0.588], ["Ge", "4c", 0.3796, 0.25, 0.8558]]}}, "notes_on_the_results": {"notes": ["The formation energy is relative to ferromagnetic hcp Gd, fcc Pd (ferromagnetic in r²SCAN, unlike the real metal; the moments lower that metal by about 10 meV per Pd atom) and diamond Ge.", "The relaxed crystal is itself among the listed phases, one built by analogy with a form of TbPd₂Ge.", "The magnetic order is undecided, since the lowest states are too close to rank with confidence."]}, "run_times": {"relaxation_and_ground_state": ["The learned potential PET-OMat, first guess at the structure, which DFT may not use (16 atoms): 12 s on 4 vCPUs (Intel Xeon).", "r²SCAN single point (16 atoms, 36 k-points, spin-polarised): 33 s on 4 vCPUs (AMD EPYC).", "r²SCAN single point, 18 runs (spin-polarised): from 15 s (16 atoms, 160 k-points, light settings) to 87 s (32 atoms, 180 k-points) on 16 vCPUs (AMD EPYC), summing to 12 min.", "r²SCAN relaxation (16 atoms, 120 k-points, spin-polarised, 5 steps): 27 s on 16 vCPUs (AMD EPYC).", "r²SCAN single point with band energies (16 atoms, 360 k-points, bands at 170 k-points, spin-polarised): 58 s on 16 vCPUs (AMD EPYC).", "Together these used 3.5 vCPU-hours."]}}